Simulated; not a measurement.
{"material": "amorphous SiO₂/largely crystalline HfO₂ with an oxide layer of 50% C and 50% Gd", "family": "dipole layers between amorphous silica and largely crystalline hafnia", "design": {"dopant": "Gd", "codopant": "C", "share": 50}, "added_cations_1e14_per_cm2": {"C": 3.63, "Gd": 3.63}, "method": "Learned potentials made this structure. NEP89 quenched the two films, and PET-MAD relaxed them, and then, with every mass set to 25 u, melted the middle of the stack at 5000 K, held it at 3200 K for 4.5 ps, cooled it to 1400 K in 9 ps and then to 100 K, and relaxed it. r²SCAN in VASP at 420 eV (PAW, Γ point, dipole correction) then relaxed it for up to 12 steps, towards 0.12 eV/Å. Atoms tagged 0 stayed where the potentials put them, and those tagged 2 moved as one body. A threshold shift is the vacuum step of a blank, which is the same stack with a layer of HfO₂, less this stack's. The learned potential is poor for open 4f shells, so it melted Y in place of Gd, and only the DFT relaxation tells the two apart. There Gd is trivalent, with its 4f electrons held in the core, so their levels are left out of the gap. In trials with C alone, no chain of bonds joined the silica to the hafnia in 12 of 16 cells. The shift of such a cell is that of two separate faces with the oxide between them, and not of a bonded gate stack. About half of the carbon was free CO₂. Our DFT code has no PAW file of Eu, Gd or Yb with 4f in the core, so VASP calculated these cells. The undoped ones are our DFT code's.", "check_against_measurements": "This method missed its check: for six elements, differences between mean shifts were 0.32 V off, where 0.25 was allowed and predicting no change gives 0.44. That supports a large change's direction, and not its size. The other quantities are unchecked. No measured shift was compared for C. Measured with Gd alone, in other stacks: about −0.35 V from a cap of unknown dose, though +0.11 V without the gate's silicon overlayer (Caraveo-Frescas et al., Applied Physics Letters, 2012).", "limits": "There is no silicon channel, gate metal or fixed charge, and the layer was put at the interface by hand. The potentials have no explicit long-range electrostatics. PET-MAD's energies favour large dipoles more than r²SCAN's do, so it probably exaggerates differences between layers. The slab's free faces can set its gap. The melt's height is fixed by an assumed volume for each oxide, which the added thickness mostly repeats.", "note": "This is one small glass. Its step scatters from glass to glass by 0.6 to 1.2 V, depending on the layer, so only the mean of many is a prediction. A state's shares are of its weight inside VASP's PAW spheres, and another division would give other shares.", "zero_of_the_shifts": "The blank only adds HfO₂ to HfO₂, which should shift nothing, yet its vacuum step lies 0.26 ± 0.05 V from that of the stack with no layer, for an unknown cause. So the zero of these shifts is unsure by about that much, and those from the blank were mostly more negative than the measured ones.", "threshold_shift_of_all_cells_V": {"mean": -0.53, "standard_error": 0.09, "cells": 125, "mean_from_the_stack_with_no_layer": -0.276}, "r2SCAN": {"vacuum_step_hafnia_less_silica_eV": -0.553, "slab_gap_eV": 4.194, "highest_filled_state_shares": {"O": 0.95, "Si": 0.0, "Hf": 0.02, "C": 0.0, "Gd": 0.03}, "lowest_empty_state_shares": {"O": 0.17, "Si": 0.0, "Hf": 0.83, "C": 0.0, "Gd": 0.0}, "threshold_shift_V": -0.842, "largest_force_left_eV_per_angstrom": 0.887, "dopants": {"C": {"effective_coordination_number": 2.74, "oxygen_bond_angstrom": 1.258, "share_of_its_oxygens_on_Si": 0.0, "share_of_its_oxygens_on_Hf": 0.45}, "Gd": {"effective_coordination_number": 4.98, "oxygen_bond_angstrom": 2.244, "share_of_its_oxygens_on_Si": 0.15, "share_of_its_oxygens_on_Hf": 0.6}}, "Si_O_Si_bridges": 46, "oxygens_on_one_Si": 4, "O_O_bonds": 0}, "structure_from_the_learned_potentials": {"cell_angstrom": [10.5, 10.5, 30.0], "elements": "O O Si O Si O O O O O Si Si O O O O O O O Si O O Si O O O O O Si O O O O Si O Si O Si O O Si O O O Si O O O Si O Si Si Si Si Si O O O O O O O O O Si Si Si Si O Si O Si O O O Hf O O O O O O O Hf Hf O O O O O Hf Hf O O O O O O Hf Hf O O Hf O Hf O O Hf Hf O Hf Hf O O Hf O Hf O O Hf O O O O O O Hf O Hf O O Hf O O O Hf O Hf Hf O O Hf Hf O O C C O O O O Gd O O O O Gd Gd O O Gd O C O O C", "tags": "1110110010000111110001001100101010111010100110110100000000110000011111112122121211122221112122111121111112211221122212222121222211221112112221121111111111111111111111", "positions_angstrom": [[2.455, 3.442, 12.148], [10.288, 4.665, 9.694], [1.208, 0.7, 9.384], [2.556, 7.418, 8.824], [1.965, 1.905, 12.031], [0.351, 4.343, 17.364], [2.048, 0.667, 7.996], [3.734, 3.728, 6.063], [1.264, 9.654, 9.914], [0.396, 8.59, 7.779], [4.088, 7.032, 8.473], [5.14, 9.681, 6.944], [4.251, 5.845, 7.386], [3.041, 0.891, 12.733], [4.483, 9.607, 14.004], [8.898, 3.59, 12.037], [0.223, 7.295, 10.037], [1.042, 5.618, 11.836], [7.866, 5.01, 7.674], [4.957, 4.532, 6.747], [5.914, 10.472, 8.146], [8.37, 10.365, 9.034], [1.022, 4.642, 8.637], [4.654, 8.32, 7.683], [7.983, 1.308, 11.01], [6.563, 8.949, 10.37], [7.579, 8.41, 7.975], [7.849, 2.363, 8.413], [9.531, 2.599, 13.153], [9.134, 9.117, 5.902], [0.43, 1.857, 12.636], [1.551, 3.405, 7.725], [7.212, 4.265, 10.042], [1.189, 8.236, 9.127], [7.687, 9.628, 12.879], [10.32, 5.928, 10.776], [5.741, 7.335, 12.321], [7.139, 3.821, 8.493], [3.826, 5.534, 11.942], [9.204, 5.132, 5.531], [2.44, 4.869, 11.379], [6.347, 9.361, 5.869], [3.873, 10.435, 6.271], [2.314, 4.836, 9.725], [5.293, 8.186, 10.996], [7.524, 7.031, 5.788], [6.531, 4.888, 12.389], [2.025, 1.572, 10.457], [2.306, 0.413, 6.413], [4.264, 9.37, 11.42], [7.704, 5.474, 6.125], [7.001, 9.549, 8.969], [0.225, 5.644, 5.918], [2.143, 3.384, 6.183], [7.676, 8.526, 6.349], [5.615, 3.677, 7.964], [6.231, 4.824, 5.719], [2.024, 1.841, 5.68], [4.839, 7.043, 9.912], [10.248, 1.455, 9.36], [0.423, 7.21, 5.462], [0.58, 5.734, 7.512], [1.295, 9.807, 5.747], [1.266, 4.502, 5.354], [0.193, 8.676, 6.187], [5.229, 5.805, 12.747], [7.842, 4.67, 11.463], [8.622, 1.359, 9.497], [8.806, 6.009, 11.366], [7.435, 0.644, 12.437], [5.789, 0.889, 12.449], [4.432, 10.478, 12.663], [9.142, 6.836, 22.811], [2.186, 8.833, 18.832], [7.392, 9.588, 24.585], [5.645, 8.299, 24.205], [4.214, 0.834, 20.975], [2.146, 4.316, 22.622], [7.493, 3.022, 20.856], [3.896, 1.906, 24.644], [0.193, 3.303, 20.182], [0.28, 1.505, 16.157], [3.618, 7.53, 16.138], [9.148, 3.057, 24.21], [0.394, 0.472, 23.111], [5.65, 4.307, 22.625], [0.398, 1.906, 24.638], [9.388, 6.985, 14.455], [7.988, 9.236, 16.044], [4.387, 8.404, 20.502], [9.143, 8.3, 24.204], [0.062, 5.165, 19.192], [3.889, 9.59, 24.579], [7.393, 7.148, 24.632], [7.352, 0.386, 20.996], [0.236, 6.087, 20.983], [0.334, 0.759, 21.041], [9.87, 3.477, 14.466], [7.394, 5.716, 23.105], [4.9, 6.163, 16.339], [7.431, 6.189, 21.09], [0.853, 6.005, 14.884], [5.568, 2.928, 20.77], [9.632, 9.204, 18.045], [2.302, 7.621, 20.358], [3.891, 7.15, 24.631], [3.894, 4.345, 24.577], [1.894, 2.17, 20.551], [0.638, 10.028, 19.195], [0.39, 9.591, 24.576], [3.892, 5.719, 23.105], [0.839, 4.11, 15.568], [9.333, 1.087, 18.845], [7.398, 1.904, 24.646], [3.895, 0.472, 23.117], [0.396, 4.346, 24.573], [3.697, 4.924, 18.924], [5.648, 9.558, 22.627], [2.145, 6.838, 22.807], [5.648, 3.054, 24.212], [2.147, 1.586, 22.823], [5.598, 4.642, 19.797], [5.644, 6.832, 22.815], [9.162, 6.56, 18.667], [2.142, 9.562, 22.621], [9.146, 4.311, 22.622], [2.147, 3.058, 24.207], [5.647, 1.583, 22.83], [5.672, 6.701, 20.298], [6.831, 6.978, 16.376], [9.145, 1.586, 22.826], [7.396, 0.469, 23.118], [0.518, 8.636, 20.654], [5.742, 2.097, 18.866], [5.895, 10.45, 18.363], [2.143, 8.302, 24.201], [3.77, 4.619, 16.996], [5.589, 9.984, 20.381], [0.393, 5.721, 23.1], [7.399, 4.344, 24.58], [9.138, 9.561, 22.625], [9.065, 1.916, 20.559], [7.988, 7.957, 17.699], [0.394, 7.15, 24.627], [6.778, 4.23, 16.572], [1.538, 1.427, 15.907], [6.18, 1.183, 18.088], [0.776, 8.172, 14.435], [1.928, 5.985, 19.048], [3.772, 6.04, 20.942], [5.119, 5.841, 14.328], [8.893, 0.524, 16.797], [1.843, 1.147, 18.972], [4.918, 6.544, 18.42], [2.127, 2.498, 15.466], [8.35, 1.53, 13.526], [9.052, 7.69, 20.758], [2.746, 9.01, 15.099], [7.013, 8.276, 19.485], [8.293, 3.814, 18.267], [7.406, 8.095, 14.321], [2.172, 0.356, 16.075], [7.516, 4.003, 17.431], [3.463, 3.307, 20.144], [6.902, 1.47, 17.09], [0.15, 7.075, 14.578]]}, "structure_after_r2SCAN": {"cell_angstrom": [10.5, 10.5, 30.0], "elements": "O O Si O Si O O O O O Si Si O O O O O O O Si O O Si O O O O O Si O O O O Si O Si O Si O O Si O O O Si O O O Si O Si Si Si Si Si O O O O O O O O O Si Si Si Si O Si O Si O O O Hf O O O O O O O Hf Hf O O O O O Hf Hf O O O O O O Hf Hf O O Hf O Hf O O Hf Hf O Hf Hf O O Hf O Hf O O Hf O O O O O O Hf O Hf O O Hf O O O Hf O Hf Hf O O Hf Hf O O C C O O O O Gd O O O O Gd Gd O O Gd O C O O C", "tags": "1110110010000111110001001100101010111010100110110100000000110000011111112122121211122221112122111121111112211221122212222121222211221112112221121111111111111111111111", "positions_angstrom": [[2.456, 3.452, 12.135], [10.273, 4.658, 9.677], [1.22, 0.696, 9.388], [2.556, 7.418, 8.824], [1.91, 1.943, 12.04], [-0.131, 4.593, 17.426], [2.048, 0.667, 7.996], [3.734, 3.728, 6.063], [1.282, 9.65, 9.92], [0.396, 8.59, 7.779], [4.088, 7.032, 8.473], [5.14, 9.681, 6.944], [4.251, 5.845, 7.386], [2.989, 0.891, 12.751], [4.629, 9.779, 13.922], [8.878, 3.716, 12.09], [0.224, 7.289, 10.016], [0.996, 5.609, 11.813], [7.866, 5.01, 7.674], [4.957, 4.532, 6.747], [5.914, 10.472, 8.146], [8.35, 10.381, 9.104], [1.022, 4.642, 8.637], [4.654, 8.32, 7.683], [8.043, 1.48, 11.008], [6.556, 8.924, 10.353], [7.579, 8.41, 7.975], [7.849, 2.363, 8.413], [9.565, 2.773, 13.229], [9.134, 9.117, 5.902], [0.387, 1.903, 12.643], [1.551, 3.405, 7.725], [7.212, 4.266, 10.044], [1.189, 8.236, 9.127], [7.553, 9.858, 12.763], [10.275, 5.934, 10.752], [5.58, 7.391, 12.31], [7.139, 3.821, 8.493], [3.764, 5.567, 11.833], [9.204, 5.132, 5.531], [2.388, 4.867, 11.353], [6.347, 9.361, 5.869], [3.873, 10.435, 6.271], [2.299, 4.836, 9.704], [5.245, 8.242, 10.96], [7.524, 7.031, 5.788], [6.459, 4.985, 12.366], [2.008, 1.572, 10.477], [2.306, 0.413, 6.413], [4.288, 9.499, 11.358], [7.704, 5.474, 6.125], [7.001, 9.549, 8.969], [0.225, 5.644, 5.918], [2.143, 3.384, 6.183], [7.676, 8.526, 6.349], [5.615, 3.677, 7.964], [6.231, 4.824, 5.719], [2.024, 1.841, 5.68], [4.826, 7.064, 9.907], [10.265, 1.444, 9.313], [0.423, 7.21, 5.462], [0.58, 5.734, 7.512], [1.295, 9.807, 5.747], [1.266, 4.502, 5.354], [0.193, 8.676, 6.187], [5.109, 5.833, 12.712], [7.796, 4.742, 11.469], [8.644, 1.391, 9.492], [8.756, 6.073, 11.298], [7.411, 0.895, 12.417], [5.748, 1.176, 12.328], [4.502, 10.634, 12.578], [8.179, 7.245, 22.557], [1.34, 9.355, 18.671], [6.429, 9.998, 24.33], [4.682, 8.709, 23.95], [3.27, 1.27, 20.739], [1.183, 4.725, 22.367], [6.505, 3.446, 20.595], [2.933, 2.315, 24.389], [-0.796, 3.761, 20.041], [-0.24, 1.458, 16.273], [3.131, 7.872, 15.47], [8.185, 3.466, 23.955], [-0.57, 0.881, 22.856], [4.687, 4.717, 22.37], [-0.565, 2.315, 24.384], [8.839, 7.524, 14.602], [7.106, 9.716, 15.963], [3.482, 8.821, 20.283], [8.18, 8.71, 23.949], [-0.87, 5.627, 19.011], [2.926, 9.999, 24.325], [6.43, 7.558, 24.377], [6.383, 0.79, 20.764], [-0.744, 6.5, 20.777], [-0.622, 1.2, 20.801], [10.008, 3.665, 14.461], [6.431, 6.126, 22.85], [4.22, 6.496, 16.122], [6.46, 6.605, 20.842], [0.21, 6.363, 14.979], [4.595, 3.359, 20.504], [8.711, 9.683, 17.95], [1.398, 8.136, 20.17], [2.928, 7.56, 24.376], [2.931, 4.755, 24.322], [0.913, 2.669, 20.371], [-0.227, 10.514, 18.97], [-0.574, 10.0, 24.321], [2.929, 6.128, 22.85], [0.766, 4.568, 15.785], [8.368, 1.613, 18.616], [6.435, 2.313, 24.391], [2.931, 0.881, 22.862], [-0.568, 4.756, 24.318], [2.652, 5.404, 18.693], [4.685, 9.968, 22.372], [1.182, 7.248, 22.552], [4.685, 3.463, 23.957], [1.184, 1.995, 22.568], [4.594, 5.067, 19.516], [4.68, 7.242, 22.56], [8.287, 7.018, 18.448], [1.178, 9.971, 22.367], [8.183, 4.72, 22.367], [1.184, 3.467, 23.953], [4.684, 1.992, 22.575], [4.723, 7.112, 20.045], [6.064, 7.327, 16.26], [8.182, 1.996, 22.571], [6.432, 0.878, 22.864], [-0.388, 9.097, 20.416], [4.794, 2.454, 18.652], [5.04, 10.833, 18.096], [1.18, 8.712, 23.946], [2.692, 5.106, 16.651], [4.643, 10.432, 20.117], [-0.57, 6.13, 22.845], [6.435, 4.754, 24.325], [8.175, 9.971, 22.37], [8.12, 2.387, 20.336], [7.108, 8.451, 17.545], [-0.569, 7.56, 24.372], [5.603, 4.615, 16.755], [1.005, 1.514, 15.997], [5.294, 1.582, 17.838], [0.364, 8.4, 14.104], [0.977, 6.545, 18.868], [2.819, 6.464, 20.676], [4.796, 5.834, 14.263], [8.096, 1.027, 16.541], [0.949, 1.643, 18.811], [3.91, 6.938, 18.135], [1.635, 2.643, 15.848], [8.297, 1.739, 13.583], [8.12, 8.192, 20.544], [2.323, 9.434, 14.456], [6.04, 8.679, 19.274], [7.493, 4.349, 18.09], [6.763, 8.502, 14.245], [1.638, 0.397, 15.832], [6.52, 4.478, 17.455], [2.469, 3.783, 19.863], [6.019, 1.924, 16.863], [-0.38, 7.445, 14.55]]}, "run_times": ["melt and quench of 2 cells with the learned potential PET-MAD, 64 runs (166 atoms): 3,452 to 7,091 s each on 4 vCPUs (AMD EPYC).", "r²SCAN relaxation in VASP, 126 runs (166 atoms): 1,033 to 8,499 s each on 16 vCPUs (AMD EPYC, Intel Xeon).", "HSE06 single point in VASP, 4 runs (166 atoms): 1,476 to 3,916 s each on 16 vCPUs (AMD EPYC)."]}